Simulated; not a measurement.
{"formula": "Ga7AlSb8", "space_group": "F-43m", "property": "quasiparticle band gap", "method": {"name": "G₀W₀ from r²SCAN, without phonons or spin–orbit coupling, but for the values that name the coupling", "program": "dft", "known_error": "In our tests on 16 semiconductors with heavy atoms, none an oxide, G₀W₀ from r²SCAN missed the measured band gap by 0.2 eV on average without spin–orbit coupling, and by 0.13 with it."}, "notes": ["Whether the gap is direct is left open, since the calculated cell is nearly 8 copies of a smaller one, whose bands it folds together.", "For the gap with spin–orbit coupling, each band edge is moved as the coupling moves it in r²SCAN.", "The DFT code gives the quasiparticle levels, and our own scripts extrapolate them in plane waves and k-points and interpolate them onto a denser mesh of k-points."], "values": {"band_gap_eV": 0.92, "gap_type": null, "least_direct_gap_eV": null, "numerical_error_eV": 0.06, "quasiparticle_weight_at_valence_top": 0.77, "quasiparticle_weight_at_conduction_bottom": 0.78, "gap_between_the_same_states_in_r²SCAN_eV": 0.59, "gap_between_the_same_states_with_bare_exchange_eV": 5.1, "band_gap_with_spin_orbit_eV": 0.71}, "structure": {"cell": {"a": 12.222}, "sites": [["Ga", "4a", 0, 0, 0], ["Ga", "24g", 0.0002, 0.25, 0.25], ["Al", "4b", 0.5, 0.5, 0.5], ["Sb", "16e", 0.3746, 0.3746, 0.3746], ["Sb", "16e", 0.875, 0.875, 0.875]], "relaxed_in": "r²SCAN+rVV10", "starting_structure": "an ordered model of a disordered alloy, made by putting other elements into a structure from the Materials Project or the Crystallography Open Database and relaxing it with the learned potential PET-OMat"}, "ground_state": {"method": "r²SCAN+rVV10", "program": "dft", "energy_above_hull_meV_per_atom": 1, "band_gap_eV": 0.58, "band_gap_with_spin_orbit_eV": 0.37, "magnetic_order": "none"}, "notes_on_the_results": {"notes": ["G₀W₀ starts from r²SCAN without rVV10, whose gap on this structure is 0.59 eV.", "On 64 k-points, with the screening and the empty bands cut off at 100 eV, G₀W₀'s gap is an unconverged 1.07 eV. Extrapolating the mesh, from 27 and 64 points, changes that by +0.02 eV. Extrapolating the basis, by runs with harder PAW files and cutoffs of up to 260 eV on a coarser mesh, and by a remainder that is fitted to higher cutoffs in small cells, changes it by −0.16 eV. The numerical error is about ±0.06 eV, mostly from the basis."]}, "run_times": {"this_property": ["G₀W₀@r²SCAN quasiparticle energies with their ground state, 3 runs (16 atoms): from 39 s (16 k-points, 1,143 bands, 100 eV screening cutoff) to 65 s (1 k-point, 4,508 bands, 260 eV screening cutoff) on 16 vCPUs (AMD EPYC), summing to 2.5 min.", "G₀W₀@r²SCAN quasiparticle energies with their ground state, 3 runs (16 atoms, 1 k-point): from 16 s (1,143 bands, 100 eV screening cutoff) to 88 s (2,360 bands, 165 eV screening cutoff) on 4 vCPUs (AMD EPYC), summing to 2.5 min.", "G₀W₀@r²SCAN quasiparticle energies with their ground state (16 atoms, 4×4×4 k-mesh, 1,143 bands, 100 eV screening cutoff): 3.0 min on 60 vCPUs (Intel Xeon).", "r²SCAN+rVV10 single point with band energies, 2 runs (16 atoms, 4×4×4 k-mesh): 18 s (bands at 4 k-points) and 18 s (bands at 3 k-points) on 4 vCPUs (AMD EPYC).", "r²SCAN single point, 2 runs (16 atoms): 11 s (3×3×3 k-mesh) and 19 s (5×5×5 k-mesh) on 4 vCPUs (AMD EPYC).", "r²SCAN single point with band energies (16 atoms, 4×4×4 k-mesh, bands at 32 k-points): 13 s on 16 vCPUs (AMD EPYC).", "r²SCAN single point with band energies, 2 runs (16 atoms, 4×4×4 k-mesh): 21 s (bands at 9 k-points) and 25 s (bands at 11 k-points) on 4 vCPUs (AMD EPYC).", "r²SCAN+SOC single point with band energies (16 atoms, 4×4×4 k-mesh, with a search for the band edges over many further k-points): 24 s on 16 vCPUs (AMD EPYC).", "Together these used 4.1 vCPU-hours."]}}